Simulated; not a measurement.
{"formula": "Sc3PtSn3", "space_group": "C2/m", "property": "Mössbauer parameters", "of": {"nucleus": "119Sn"}, "method": {"name": "r²SCAN", "program": "dft", "known_error": "In our tests its isomer shifts missed 27 measured ones by 0.12 mm/s on average, and its splittings were typically a quarter off, and too large for tin(II)."}, "notes": ["The parameters are for atoms at rest. Velocities are for the γ ray of 23.87 keV. The splitting has the sign of eQVzz, for the excited level's tabulated quadrupole moment Q of −132 mb (Stone, IAEA, INDC(NDS)-0833, 2021). A site's number counts its element's sites in the structure's order.", "The isomer shift is against CaSnO₃ or SnO₂, from the density at the nucleus by a straight line that is fitted to the measured shifts of 27 sites. How well it ranks similar crystals hasn't been tested.", "Spin–orbit coupling is left out, which can move the gradients at and beside Pt and Sn. In our tests it moved some heavy elements' by next to nothing, and Bi's in Bi₂Se₃ by over half.", "Where the asymmetry is near 1, the signs and Vzz's axis say little."], "values": {"sites": {"Sn1": {"isomer_shift_mm_per_s": 1.66, "quadrupole_splitting_mm_per_s": -1.21, "Vzz_1e21_V_per_m2": 14.5, "asymmetry": 0.01, "Vzz_axis": "at 75° to its shortest bond (to Pt)"}, "Sn2": {"isomer_shift_mm_per_s": 1.93, "quadrupole_splitting_mm_per_s": 0.94, "Vzz_1e21_V_per_m2": -11.3, "asymmetry": 0.15, "Vzz_axis": "along b"}, "Sn3": {"isomer_shift_mm_per_s": 1.8, "quadrupole_splitting_mm_per_s": -0.79, "Vzz_1e21_V_per_m2": 8.44, "asymmetry": 0.89, "Vzz_axis": "towards a neighbouring Sn"}}, "mean_isomer_shift_mm_per_s": 1.79}, "structure": {"cell": {"a": 10.613, "b": 4.263, "c": 14.527, "beta": 108.95}, "sites": [["Sc", "4i", 0.0088, 0, 0.3718], ["Sc", "4i", 0.0977, 0, 0.9281], ["Sc", "4i", 0.2236, 0, 0.238], ["Pt", "4i", 0.2686, 0, 0.6281], ["Sn", "4i", 0.3559, 0, 0.4669], ["Sn", "4i", 0.3676, 0, 0.9226], ["Sn", "4i", 0.5024, 0, 0.7739]], "relaxed_in": "r²SCAN", "starting_structure": "a guess, made by putting other elements into a known structure and scaling its cell"}, "ground_state": {"method": "r²SCAN", "program": "dft", "energy_above_hull_meV_per_atom": 76, "magnetic_order": "none"}, "notes_on_the_results": {"notes": ["By Löwdin's projections, Sn1's valence shell holds 1.42 s and 3.09 p electrons, of which the p orbital along the axis of Vzz holds 0.89 electrons, and the two across it 1.10 each on average; Sn2's valence shell holds 1.43 s and 3.19 p electrons, of which the p orbital along the axis of Vzz holds 1.19 electrons, and the two across it 1.00 each on average; Sn3's valence shell holds 1.42 s and 3.27 p electrons, of which the p orbital along the axis of Vzz holds 0.99 electrons, and the two across it 1.14 each on average. These counts move charge from anions to cations, so they compare only between sites with like neighbours, and to about 0.03 electron. In our tests such counts followed large changes of a gradient, but not always those of about 10%. In a few test crystals an s electron was worth about +3.6 mm/s of shift, and a p electron −0.4."]}, "run_times": {"this_property": ["r²SCAN single point with electric field gradients, 2 runs (14 atoms): 21 s (288 k-points) and 35 s (735 k-points) on 16 vCPUs (AMD EPYC).", "r²SCAN single point (14 atoms, 288 k-points): 19 s on 16 vCPUs (AMD EPYC).", "Together these used 20 vCPU-minutes."]}}